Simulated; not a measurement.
{"formula": "Mg2Ir5ZnP2", "space_group": "P4/mbm", "property": "relaxed structure and formation energy", "method": {"name": "r²SCAN", "program": "our DFT code", "known_error": "On compounds other than oxides and halides in our tests, it missed measured formation enthalpies by 0.06 eV per atom and volumes by 1.6% on average. Its competing phases and elements may have used any of our builds. Put on one zero, their energies agreed within 0.13 meV per atom in nine of ten, but about one magnetic run in fifty ended in another state."}, "notes": ["A learned potential took the relaxation's first steps, and DFT finished it. No distortion of lower symmetry was looked for, except any that an order of spins or orbitals brings, so the crystal may be unstable against one.", "The values with spin–orbit coupling rest on a further run, with no atom moved. All the others leave it out. In our tests on six compounds, our DFT code and VASP differed by 0.01 eV per atom on average in the coupling's effect on the formation energy.", "The hull is built from a list of measured and predicted phases of these elements, in the same method. Most of those were relaxed by a learned potential and then loosely by DFT, which in a few left the potential's cell as it was.", "In our tests the cohesive energies of 22 transition metals missed by 0.4 eV per atom on average, and a compound carries its elements' errors in proportion.", "The states at the Fermi level are averaged over about 0.1 eV.", "A label such as Ir1 counts that element's sites, in the structure's order.", "Our list of phases has no other structure of this formula, so none was compared."], "structure": {"cell": {"a": 9.296, "c": 3.346}, "sites": [["Mg", "4g", 0.1716, 0.6716, 0], ["Ir", "2c", 0, 0.5, 0.5], ["Ir", "8j", 0.0727, 0.2079, 0.5], ["Zn", "2a", 0, 0, 0], ["P", "4g", 0.3692, 0.8692, 0]], "relaxed_in": "r²SCAN", "before_relaxation": {"source": "a calculated one from the Alexandria database", "space_group": "P4/mbm", "cell": {"a": 9.379, "c": 3.377}, "sites": [["Mg", "4g", 0.1718, 0.6718, 0], ["Ir", "2c", 0, 0.5, 0.5], ["Ir", "8j", 0.0728, 0.2077, 0.5], ["Zn", "2a", 0, 0, 0], ["P", "4g", 0.3693, 0.8693, 0]]}}, "values": {"formation_energy_eV_per_atom": -0.512, "energy_above_hull_meV_per_atom": 10, "cohesive_energy_eV_per_atom": 5.24, "band_gap_eV": 0.0, "states_at_fermi_level_per_eV_per_atom": 0.26, "unenhanced_sommerfeld_coefficient_mJ_per_K2_per_mol_of_atoms": 0.61, "density_g_per_cm3": 13.06, "volume_Å3_per_atom": 14.46, "magnetic_order": "none", "formation_energy_with_spin_orbit_eV_per_atom": -0.486, "band_gap_with_spin_orbit_eV": 0.0, "states_at_fermi_level_with_spin_orbit_per_eV_per_atom": 0.25, "dimensions_of_bonding": 3, "is_polar": false, "nearest_neighbours_Å": {"Ir–P": 2.31, "Mg–P": 2.6, "Ir–Zn": 2.64}, "neighbours": {"Mg": "3 P (1 at 2.60 and 2 at 2.84 Å) and 6 Ir (2 at 2.81 and 4 at 2.93 Å)", "Ir1": "4 P at 2.40 Å, 4 Ir at 2.80 Å and 4 Mg at 2.81 Å", "Ir2": "2 P at 2.31 Å (93° apart), 2 Zn at 2.64 Å, 4 Ir (1 at 2.80, 1 at 2.88 and 2 at 2.90 Å) and 2 Mg at 2.93 Å", "Zn": "8 Ir at 2.64 Å [cube]", "P": "6 Ir (4 at 2.31 and 2 at 2.40 Å) and 3 Mg (1 at 2.60 and 2 at 2.84 Å)"}, "shortest_distances_of_other_pairs_Å": {"Mg–Mg": 3.35, "Zn–Zn": 3.35, "Mg–Zn": 3.44}, "lowest_mixture_of_other_formulas": [{"formula": "Mg4Ir7P6", "space_group": "Im-3m", "share_of_atoms": 0.567, "formation_energy_eV_per_atom": -0.708, "structure_is_by_analogy": true}, {"formula": "MgIr3", "space_group": "Imm2", "share_of_atoms": 0.267, "formation_energy_eV_per_atom": -0.28, "structure_is_by_analogy": true}, {"formula": "Ir4Zn9", "space_group": "I4/mmm", "share_of_atoms": 0.087, "formation_energy_eV_per_atom": -0.305, "structure_is_from": "our own calculations"}, {"formula": "IrZn", "space_group": "C2/m", "share_of_atoms": 0.08, "formation_energy_eV_per_atom": -0.24, "structure_is_from": "OQMD"}], "energy_above_that_mixture_meV_per_atom": 10}, "notes_on_the_results": {"notes": ["Through its 3 P, Mg shares edges with 1 Mg and 2 Ir, and corners with 4 Mg (Mg–P–Mg 127°) and 14 Ir. Through its 4 P, Ir1 shares edges with 4 Mg and 6 Ir, and corners with 4 Mg and 8 Ir (Ir–P–Ir 136°). Through its 2 P, Ir2 shares edges with 2 Ir, and corners with 6 Mg and 6 Ir (Ir–P–Ir 93 to 146°). That count leaves out Zn.", "The formation energy is relative to hcp Mg, fcc Ir, hcp Zn and black P (measured enthalpies usually start from red P or else from white P, which lies higher).", "No lower state came from starting with parallel spins.", "Its electrons could fill whole bands, but these overlap the next by at least 1.92 eV."]}, "run_times": {"relaxation_and_ground_state": ["The learned potential PET-MAD, first guess at the structure, which DFT may not use (20 atoms): 12 s on 4 vCPUs (AMD EPYC).", "Our DFT code, r²SCAN single point, 4 runs (20 atoms): from 20 s (108 k-points, light settings) to 41 s (108 k-points, spin-polarised, light settings) on 4 vCPUs (Intel Xeon), summing to 2.1 min.", "Our DFT code, r²SCAN single point (20 atoms, 324 k-points): 15 s on 16 vCPUs (AMD EPYC).", "Our DFT code, r²SCAN relaxation (20 atoms, 126 k-points, 6 steps): 12 s on 16 vCPUs (AMD EPYC).", "Our DFT code, r²SCAN single point with band energies (20 atoms, 144 k-points, bands at 108 k-points): 18 s on 16 vCPUs (AMD EPYC).", "Our DFT code, r²SCAN single point with density of states (20 atoms, 108 k-points, 864-point k-mesh for the density of states): 12 s on 16 vCPUs (AMD EPYC).", "Our DFT code, r²SCAN+SOC single point with density of states (20 atoms, 108 k-points, 864-point k-mesh for the density of states): 57 s on 16 vCPUs (Intel Xeon).", "Together these used 40 vCPU-minutes."]}}